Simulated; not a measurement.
{"formula": "PtAu3Ga2", "space_group": "Cmc2_1", "property": "Bader charges", "method": {"name": "r²SCAN, with Bader's analysis of the density", "program": "our DFT code", "known_error": "In our tests on over 100 crystals, our DFT code's and VASP's mean charges of an element differed by 0.01 e in the median, and by about 0.3 e at most, in perchlorates, where our DFT code's match a calculation with all the electrons."}, "notes": ["Sites are numbered by element in the order of the structure's list, and are given only where an element's atoms differ by 0.05 e or more.", "A Bader charge is not an oxidation state: in a salt it's usually smaller, and in an alloy it also counts how the atoms share the space.", "Our own script averages the atoms' charges, and gives any maximum of the density on a bond between two like atoms of a non-metal or metalloid to those atoms.", "Electrons between the atoms, as in an electride, count as an atom's unless the density has a maximum there.", "The values leave out spin–orbit coupling."], "values": {"mean_charges_e": {"Pt": -0.65, "Au": -0.31, "Ga": 0.79}, "charges_of_unlike_sites_e": {"Au1": -0.29, "Au2": -0.37, "Au3": -0.28, "Ga1": 0.74, "Ga2": 0.85}, "mean_basin_volumes_Å3": {"Pt": 19.6, "Au": 19.4, "Ga": 11.9}}, "structure": {"cell": {"a": 3.492, "b": 17.607, "c": 6.605}, "sites": [["Pt", "4a", 0, 0.172, 0], ["Au", "4a", 0, 0.0857, 0.3762], ["Au", "4a", 0, 0.3266, 0.1347], ["Au", "4a", 0, 0.4626, 0.5613], ["Ga", "4a", 0, 0.0604, 0.7588], ["Ga", "4a", 0, 0.2843, 0.7497]], "relaxed_in": "r²SCAN", "starting_structure": "a calculated one, made by putting other elements into a structure from the Materials Project or the Crystallography Open Database and relaxing it with the learned potential PET-OMat"}, "ground_state": {"method": "r²SCAN", "program": "our DFT code", "energy_above_hull_meV_per_atom": 60, "magnetic_order": "none"}, "run_times": {"this_property": ["Our DFT code, r²SCAN single point with Bader charges (12 atoms, 450 k-points): 30 s on 16 vCPUs (AMD EPYC)."]}}